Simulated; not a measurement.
{"formula": "Ca2Fe2O5", "space_group": "Pnma", "property": "relaxed structure and ground state", "method": {"name": "BEEF-vdW", "program": "VASP 6.6.1", "in_general": "The crystal is relaxed with density functional theory in VASP, a plane-wave PAW code, using BEEF-vdW, a nonlocal van der Waals functional that was trained on molecules, solids and surfaces, with spin. DFT starts from a learned potential's guess (PET-MAD or PET-OMat) where that lies near the starting structure, and from the starting structure too where the guess goes far. A few collinear magnetic orders are tried wherever a moment survives, and the relaxation keeps the starting symmetry unless such an order lowers it. All this is at 0 K, for perfectly ordered crystals, without zero-point energy, spin–orbit coupling or a Hubbard U. VASP gives the energies, forces and stresses, and our own optimiser moves the atoms and the cell, with the stress corrected for the finite cutoff."}, "values": {"volume_Å3_per_atom": 12.82, "density_g_per_cm3": 3.91, "formation_energy_eV_per_atom": -2.157, "band_gap_eV": 0.57, "least_direct_gap_eV": 0.62, "magnetic_order": "antiferromagnetic", "net_spin_moment_μB_per_formula_unit": 0.0, "largest_atomic_spin_moment_μB": 3.58}, "structure": {"cell": {"a": 5.518, "b": 14.902, "c": 5.613}, "sites": [["Ca", "8d", 0.0353, 0.1101, 0.4822], ["Fe", "4a", 0, 0, 0], ["Fe", "4c", 0.0532, 0.25, 0.9391], ["O", "4c", 0.3947, 0.25, 0.868], ["O", "8d", 0.0304, 0.6414, 0.9213], ["O", "8d", 0.2205, 0.5189, 0.2796]], "relaxed_in": "BEEF-vdW", "starting_structure": "a measured one from the Crystallography Open Database", "before_relaxation": {"space_group": "Pnma", "cell": {"a": 5.425, "b": 14.784, "c": 5.593}, "sites": [["Ca", "8d", 0.0184, 0.1079, 0.4769], ["Fe", "4a", 0, 0, 0], ["Fe", "4c", 0.0538, 0.25, 0.9346], ["O", "4c", 0.4035, 0.25, 0.8797], ["O", "8d", 0.0267, 0.641, 0.9226], ["O", "8d", 0.2371, 0.5162, 0.2625]]}}, "measured": ["Measured at 300 K: a = 5.425 Å, b = 14.784 Å and c = 5.593 Å (Kagomiya et al., Physical Chemistry Chemical Physics, 2017; COD 7229416). The relaxed volume is 2.9% larger. In the measured cell, the relaxed fractional coordinates put every atom within 0.14 Å of its measured place."], "notes_on_the_results": {"notes": ["Relaxed Ca₂Fe₂O₅: space group Pnma, 36 atoms in the primitive cell, 12.82 Å³ per atom, 3.91 g/cm³", "Neighbours: Ca has 6 O at 2.34 to 2.54 Å [1 more O at 2.98 Å]. Fe1 has 6 O (2 at 2.00, 2 at 2.01 and 2 at 2.16 Å) [FeO₆ octahedron]. Fe2 has 4 O (2 at 1.86 and 2 at 1.93 Å) [FeO₄ tetrahedron, angles 105 to 121°]. O1 has 2 Fe at 1.93 Å (129° apart) and 2 Ca at 2.38 Å. O2 has 2 Fe at 1.86 and 2.16 Å and 2 Ca at 2.34 and 2.47 Å. O3 has 2 Fe at 2.00 and 2.01 Å (159° apart) and 3 Ca (1 at 2.37, 1 at 2.46 and 1 at 2.54 Å). The shortest Ca–Fe distance is 3.05 Å, Ca–Ca 3.31 Å and Fe–Fe 3.48 Å.", "Formation energy: −2.157 eV per atom, from fcc Ca (space group Fm-3m), ferromagnetic bcc Fe (space group Im-3m) and O₂ molecules.", "Magnetism: antiferromagnetic, with no net moment. Spins are opposed in all of the Fe2–Fe2 pairs at 3.48 Å and in all of the Fe1–Fe2 pairs at 3.75 Å. The spins form alternating (120) layers, 2.2 Å apart. The pairs that O bridges at over 140° are Fe–O–Fe at 3.94 Å (159°), all opposed. The moments within atomic spheres, whose radii are about 0.4 of each atom's shortest bond and so grow with it, are Fe1 ±3.58, Fe2 ±3.35, O2 ±0.13 μB.", "This is the lowest state found from 33 collinear starts. On one structure close to the final one, rougher runs with fewer k-points give the states these energies in meV per Fe, by the share of pairs that are opposed: this order (all of Fe2–Fe2 at 3.48 Å, all of Fe1–Fe2 at 3.75 Å and all of Fe1–Fe1 at 3.94 Å), −321; all of Fe2–Fe2 at 3.48 Å, none of Fe1–Fe2 at 3.75 Å and all of Fe1–Fe1 at 3.94 Å, −191; half of Fe2–Fe2 at 3.48 Å, half of Fe1–Fe2 at 3.75 Å and half of Fe1–Fe1 at 3.94 Å, −156; parallel, 0. With each relaxed and with the full k-points, this state lies 276 meV per Fe below parallel spins. The list leaves out further states, from −148 up. In the list, the states at −156 and 0 are metals.", "Band gap (BEEF-vdW): 0.57 eV, indirect, from the zone-boundary point k = (0, 0, 0.5) to the zone-boundary point k = (0.5, 0, 0). The least direct gap is 0.62 eV, at the zone-boundary point k = (0, 0, 0.5). Here k is in the reciprocal axes of the conventional cell."]}, "run_times": {"this_calculation": ["The learned potential PET-OMat, first guess at the structure, which DFT may not use (36 atoms): 10 s on 4 vCPUs (AMD EPYC).", "VASP, BEEF-vdW single point, 37 runs: from 2.6 min (36 atoms, 12 k-points, spin-polarised, light settings) to 45 min (72 atoms, 16 k-points, spin-polarised, light settings) on 32 vCPUs, summing to 7.0 h.", "The learned potential PET-OMat, finite-difference Hessian to precondition DFT's relaxation, 3 runs (36 atoms): 9 to 12 s each on 4 vCPUs (Intel Xeon), summing to 32 s.", "VASP, BEEF-vdW relaxation, 3 runs (36 atoms, spin-polarised, 6 steps): from 30 min (24 k-points) to 1.9 h (50 k-points) on 32 vCPUs (AMD EPYC), summing to 4.0 h.", "VASP, BEEF-vdW single point with band energies (36 atoms, 50 k-points, bands at 182 k-points, spin-polarised): 1.9 h on 32 vCPUs (AMD EPYC).", "Together these used 413 vCPU-hours."]}}